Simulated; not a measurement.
{"formula": "LuPtSn", "space_group": "P-62m", "property": "orbital make-up of the electronic states", "method": {"name": "r²SCAN, with Löwdin's projections of the states", "program": "our DFT code", "known_error": "In our tests on 61 crystals, our DFT code and VASP agreed within 0.05 eV on a centre and 1 point on a share nine times in ten, but another choice of orbitals often changes a share by 10 to 60% of itself, and typically moves a centre by 0.1 eV, or by 0.3 for an early metal's d and 0.7 for a metal's p."}, "notes": ["Our DFT code projects the states on free atoms' orbitals, made orthogonal by Löwdin's method, and our own script averages over energy, so counts and shares are approximate.", "A shell's centre is the mean energy of the middle 80% of its filled states, over all its element's atoms, and its marks are the means around their 10% and 90% points. Its count includes its share of the bonds, so a formally empty shell has one too.", "Energies are from the Fermi level, and states are counted down to −12 eV, or −17 for Lu 5d, Sn 5s and Sn 5p. A shell may have gaps between its marks, so its centre is a mean and needn't be a level. Weight in a distant band can pull a mark far out, and the centre too.", "Densities of states are of both spins, and are converged to about 5%, except beside narrow peaks and in dips. Those at the Fermi level are averaged over about 0.1 eV, so beside a steep edge they take in its tail.", "The rest of the states lies in shells that aren't named, such as most elements' outer s, or in no orbital, as between the atoms. Most metals' empty p shells aren't projected on, so their neighbours' counts and shares take in part of that weight.", "The d shell of Lu is wide enough to take in part of the neighbours' states, so its weight in the filled states and at the Fermi level can be too high.", "r²SCAN puts Lu's filled 4f levels too high, so their centre is too shallow.", "These states are calculated without spin–orbit coupling, which would split Lu 4f, Pt 5d and Sn 5p."], "caution": "The crystal's structure or ground state is in some doubt; see the notes after the results.", "structure": {"cell": {"a": 7.409, "c": 3.938}, "sites": [["Lu", "3f", 0.4028, 0, 0], ["Pt", "1a", 0, 0, 0], ["Pt", "2d", "1/3", "2/3", 0.5], ["Sn", "3g", 0.7383, 0, 0.5]], "relaxed_in": "r²SCAN", "starting_structure": "a calculated one from the Materials Project"}, "values": {"filled_shells": {"Lu 5d": {"electrons_per_atom": 2.1, "centre_eV": -3.07, "lower_mark_eV": -7.3, "upper_mark_eV": -0.5}, "Lu 4f": {"electrons_per_atom": 14.0, "centre_eV": -5.19, "lower_mark_eV": -5.2, "upper_mark_eV": -5.1}, "Pt 5d": {"electrons_per_atom": 9.0, "centre_eV": -3.83, "lower_mark_eV": -5.2, "upper_mark_eV": -2.4}, "Sn 5s": {"electrons_per_atom": 1.3, "centre_eV": -8.17, "lower_mark_eV": -10.2, "upper_mark_eV": -3.0}, "Sn 5p": {"electrons_per_atom": 2.9, "centre_eV": -3.43, "lower_mark_eV": -6.5, "upper_mark_eV": -0.7}}, "states_at_the_fermi_level_per_eV_per_atom": 0.29, "mean_states_per_eV_per_atom_in_ranges_from_the_fermi_level": {"−1.5 to 0 eV": 0.48, "−0.3 to 0 eV": 0.34, "0 to 0.3 eV": 0.27, "0 to 1.5 eV": 0.35}, "shares_at_the_fermi_level_percent": {"Lu 5d": 38, "Sn 5p": 22, "Pt 5d": 18, "Sn 5s": 3, "the rest": 19}, "states_at_the_fermi_level_per_eV_per_atom_of_its_element": {"Lu 5d": 0.33, "Lu 4f": 0.001, "Pt 5d": 0.15, "Sn 5s": 0.027, "Sn 5p": 0.19}}, "ground_state": {"method": "r²SCAN", "program": "our DFT code", "energy_above_hull_meV_per_atom": 0, "magnetic_order": "none"}, "notes_on_the_results": {"notes": ["Within 1.5 eV of the Fermi level the density of states, per eV and atom and averaged over about 0.1 eV, is highest (0.68) at the upper end of that range. Within 1.5 eV of the Fermi level it is lowest (0.23) at +0.60 eV.", "The remaining notes are on the crystal's structure and ground state.", "Learned potentials relaxed some other structures of this formula and put them higher, and DFT didn't calculate them, so one may still be lower."]}, "run_times": {"this_property": ["Our DFT code, r²SCAN single point with density of states (9 atoms, 324 k-points, 1,700-point k-mesh for the density of states): 29 s on 16 vCPUs (AMD EPYC)."]}}